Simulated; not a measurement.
{"formula": "BaSrPdO3", "space_group": "C2/m", "property": "orbital make-up of the electronic states", "method": {"name": "r²SCAN, with Löwdin's projections of the states", "program": "our DFT code", "known_error": "In our tests on 61 crystals, our DFT code and VASP agreed within 0.05 eV on a centre and 1 point on a share nine times in ten, but another choice of orbitals often changes a share by 10 to 60% of itself, and typically moves a centre by 0.1 eV, or by 0.3 for an early metal's d and 0.7 for a metal's p."}, "notes": ["Our DFT code projects the states on free atoms' orbitals, made orthogonal by Löwdin's method, and our own script averages over energy, so counts and shares are approximate.", "A shell's centre is the mean energy of the middle 80% of its filled states, over all its element's atoms, and its marks are the means around their 10% and 90% points. Its count includes its share of the bonds, so a formally empty shell has one too.", "What a shell has below the lowest energy that is counted, as in the 2s bands of N, O and F, is left out, so its count can be short.", "Energies are from the valence-band top, and states are counted down to −12 eV, or −17 for Ba 5p. A shell may have gaps between its marks, so its centre is a mean and needn't be a level. Weight in a distant band can pull a mark far out, and the centre too.", "The shares of the highest filled and the lowest empty state are means over any states that are degenerate with them. Those within 0.3 eV can differ, since a flatter band nearby can outweigh that state.", "The rest of the states lies in shells that aren't named, such as most elements' outer s, or in no orbital, as between the atoms. Most metals' empty p shells aren't projected on, so their neighbours' counts and shares take in part of that weight.", "The empty d shells of Ba and Sr are projected on for the shares, and not for the counts.", "The d shells of Ba and Sr are wide enough to take in part of the neighbours' states, so their weight in the filled states can be too high.", "These states are calculated without spin–orbit coupling, which would split Ba 5p."], "caution": "The crystal's structure or ground state is in some doubt; see the notes after the results.", "values": {"filled_shells": {"Ba 5p": {"electrons_per_atom": 5.9, "centre_eV": -11.69, "lower_mark_eV": -12.0, "upper_mark_eV": -10.6}, "Pd 4d": {"electrons_per_atom": 8.6, "centre_eV": -2.66, "lower_mark_eV": -4.9, "upper_mark_eV": -0.6}, "O 2p": {"electrons_per_atom": 5.2, "centre_eV": -2.61, "lower_mark_eV": -4.9, "upper_mark_eV": -0.7}}, "shares_within_0.3_eV_of_the_valence_band_top_percent": {"Pd 4d": 47, "O 2p": 47, "Sr 4d": 2, "Ba 5d": 1, "the rest": 3}, "shares_within_0.3_eV_of_the_conduction_band_bottom_percent": {"Pd 4d": 55, "O 2p": 24, "Ba 5d": 2, "Sr 4d": 2, "the rest": 18}, "shares_of_the_highest_filled_state_percent": {"O 2p": 51, "Pd 4d": 44, "Sr 4d": 1, "the rest": 3}, "shares_of_the_lowest_empty_state_percent": {"Pd 4d": 57, "O 2p": 19, "Ba 5d": 2, "Sr 4d": 1, "the rest": 21}}, "structure": {"cell": {"a": 13.551, "b": 4.036, "c": 7.42, "beta": 105.82}, "sites": [["Ba", "4i", 0.1448, 0, 0.0749], ["Sr", "4i", 0.1473, 0, 0.5712], ["Pd", "4i", 0.4994, 0, 0.7402], ["O", "4i", 0.0005, 0, 0.7221], ["O", "4i", 0.3412, 0, 0.6598], ["O", "4i", 0.3433, 0, 0.1838]], "relaxed_in": "r²SCAN", "starting_structure": "a calculated one from the Alexandria database"}, "ground_state": {"method": "r²SCAN", "program": "our DFT code", "energy_above_hull_meV_per_atom": 3, "magnetic_order": "none"}, "notes_on_the_results": {"notes": ["The highest energy at which Ba 5p holds most of the states is −11.35 eV, and the next band begins 4.70 eV above that.", "The remaining notes are on the crystal's structure and ground state.", "In our tests on compounds of Rh, Ir, Pd, Pt or Au with oxygen or a halogen, so narrow a gap in r²SCAN was typically 45 to 65% narrower than HSE06's, which may itself be too wide."]}, "run_times": {"this_property": ["Our DFT code, r²SCAN single point with density of states, 2 runs (12 atoms, 256 k-points, 1,800-point k-mesh for the density of states): 35 to 46 s each on 16 vCPUs (AMD EPYC).", "Of these, the runs added for the analysis of the shells (methods run: r²SCAN) used 9.3 vCPU-minutes.", "Of these, the runs added for the analysis of the band edges (methods run: r²SCAN) used 12 vCPU-minutes.", "A calculation may also rest on runs that weren't added for it."]}}